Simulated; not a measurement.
{"formula": "ZrFeGe2", "space_group": "P4/nmm", "property": "relaxed structure and formation energy", "method": {"name": "r²SCAN", "program": "dft", "known_error": "On magnetic metals in our tests, it missed measured formation enthalpies by 0.08 eV per atom and volumes by 2% on average. Its competing phases and elements may have used any of our builds. Put on one zero, their energies agreed within 0.13 meV per atom in nine of ten, but about one magnetic run in fifty ended in another state."}, "notes": ["A learned potential took the relaxation's first steps, and DFT finished it. No distortion of lower symmetry was looked for, except any that an order of spins or orbitals brings, so the crystal may be unstable against one.", "The hull is built from a list of measured and predicted phases of these elements, in the same method. Most of those were relaxed by a learned potential and then loosely by DFT, which in a few left the potential's cell as it was.", "In our tests the cohesive energies of 22 transition metals missed by 0.4 eV per atom on average, and a compound carries its elements' errors in proportion.", "The states at the Fermi level are averaged over about 0.1 eV.", "A label such as Ge1 counts that element's sites, in the structure's order.", "The formation energy is relative to ω-Zr (lower in r²SCAN than its usual form), ferromagnetic bcc Fe and diamond Ge.", "r²SCAN puts the magnetic metals Cr, Fe and Co too low in energy beside many of their compounds, so one that has been made can seem unstable, most of all where that element is among its competing phases. In our tests, the formation energies of CoSb, Co₂P, Zr₂Co, HfCo₂, FeGe, FeSi and Cr₃Si lay about 0.1 to 0.2 eV per atom above measured ones, but those of Pt's alloys with Cr or Fe (CrPt₃, FePt, FePt₃ and Fe₃Pt) lay about as far below.", "r²SCAN can give a metal moments that are too large, or that the real one lacks, and can choose the wrong order."], "structure": {"origin_choice": 2, "cell": {"a": 3.73, "c": 9.579}, "sites": [["Zr", "2c", 0.25, 0.25, 0.2699], ["Fe", "2a", 0.75, 0.25, 0], ["Ge", "2b", 0.75, 0.25, 0.5], ["Ge", "2c", 0.25, 0.25, 0.8256]], "relaxed_in": "r²SCAN", "before_relaxation": {"source": "a calculated one from the Alexandria database", "space_group": "P4/nmm", "origin_choice": 2, "cell": {"a": 3.764, "c": 9.402}, "sites": [["Zr", "2c", 0.25, 0.25, 0.2657], ["Fe", "2a", 0.75, 0.25, 0], ["Ge", "2b", 0.75, 0.25, 0.5], ["Ge", "2c", 0.25, 0.25, 0.828]]}}, "values": {"formation_energy_eV_per_atom": -0.494, "energy_above_hull_meV_per_atom": 0, "cohesive_energy_eV_per_atom": 5.02, "band_gap_eV": 0.0, "states_at_fermi_level_per_eV_per_atom": 0.39, "unenhanced_sommerfeld_coefficient_mJ_per_K2_per_mol_of_atoms": 0.92, "density_g_per_cm3": 7.29, "volume_Å3_per_atom": 16.66, "magnetic_order": "antiferromagnetic", "kind_of_order_is_decided_in_this_method": true, "net_moment_μB_per_formula_unit": 0.0, "dimensions_of_bonding": 3, "is_polar": false, "nearest_neighbours_Å": {"Fe–Ge": 2.5, "Ge–Ge": 2.64, "Zr–Ge": 2.79}, "neighbours": {"Zr": "8 Ge (4 at 2.79 and 4 at 2.89 Å) and 4 Fe at 3.19 Å", "Fe": "4 Ge at 2.50 Å, 4 Fe at 2.64 Å and 4 Zr at 3.19 Å [distorted cuboctahedron]", "Ge1": "4 Ge at 2.64 Å and 4 Zr at 2.89 Å", "Ge2": "4 Fe at 2.50 Å and 4 Zr at 2.79 Å"}, "shortest_distances_of_other_pairs_Å": {"Zr–Zr": 3.73}, "lowest_mixture_of_other_formulas": [{"formula": "Zr4Fe4Ge7", "space_group": "I4/mmm", "share_of_atoms": 0.682, "formation_energy_eV_per_atom": -0.512, "structure_is_from": "OQMD"}, {"formula": "ZrGe2", "space_group": "Cmcm", "share_of_atoms": 0.171, "formation_energy_eV_per_atom": -0.625, "structure_is_from": "the Materials Project"}, {"formula": "ZrFe6Ge6", "space_group": "P6/mmm", "share_of_atoms": 0.148, "formation_energy_eV_per_atom": -0.206, "structure_is_from": "the Materials Project"}], "energy_above_that_mixture_meV_per_atom": -8}, "notes_on_the_results": {"notes": ["Another structure of this formula, one from the Materials Project in space group Pbam, lies 17 meV per atom above the crystal."]}, "run_times": {"relaxation_and_ground_state": ["The learned potential PET-OMat, first guess at the structure, which DFT may not use (8 atoms): 11 s on 4 vCPUs (AMD EPYC).", "r²SCAN single point, 13 runs: from 10 s (8 atoms, 72 k-points, spin-polarised) to 60 s (16 atoms, 162 k-points, spin-polarised, light settings) on 4 vCPUs (Intel Xeon), summing to 6.0 min.", "r²SCAN single point, 9 runs (spin-polarised): from 14 s (16 atoms, 200 k-points, light settings) to 75 s (32 atoms, 128 k-points, light settings) on 16 vCPUs, summing to 5.3 min.", "r²SCAN relaxation, 2 runs (spin-polarised): 9 s (8 atoms, 294 k-points, 6 steps) and 31 s (16 atoms, 150 k-points, 5 steps) on 16 vCPUs (Intel Xeon).", "r²SCAN single point with band energies (16 atoms, 392 k-points, bands at 100 k-points, spin-polarised): 23 s on 16 vCPUs (AMD EPYC).", "Together these used 2.1 vCPU-hours."]}}